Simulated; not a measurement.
{"formula": "Cu2ZnSnS4", "space_group": "I-42m", "property": "point defect", "of": {"defect": "Mg on Cu's site"}, "method": {"name": "r²SCAN supercell at one k-point, searched from several starting structures in PBEsol, corrected for its size, and set against HSE06's band edges", "program": "VASP 6.6.1, with our DFT code for the band edges and the permittivity, and pydefect 0.10.1 for the correction", "known_error": "Twenty donors' levels were 0.15 eV from measured ones on average, but the seven deeper than 0.1 eV were 0.4 off and the worst 1.4; formation energies were 0.5 eV off for Schottky and Frenkel pairs, nearly all in halides, and a like calculation of neutral oxygen vacancies was 0.8 eV off."}, "notes": ["Charges from +1 to −1 were calculated, in a supercell of 48 atoms whose images lie 10.1 Å apart. There, at one mean-value k-point, away from Γ, VASP relaxed nine defect structures with PBEsol, and then, with r²SCAN, the best at each charge that the defect held. A relaxation stops, often at its first step in the second functional, once it is predicted to gain under 4 meV more in the first or 8 meV in the second, and that gain is counted. One that runs out of steps may have up to 50 meV left. The size correction (after Kumagai and Oba) uses a static permittivity of 10.5 to 11.2 by axis, from our DFT code's perturbation theory with r²SCAN. That functional gives this crystal a direct gap of only 0.33 eV, so the permittivity is a rough one, from a coarse k-mesh that avoids the points of high symmetry.", "Only the nearest neighbours are listed, so longer bonds may be left out.", "The remaining notes are on the crystal's structure and ground state.", "r²SCAN puts Cu's and Ag's filled d levels too high, so such a compound's gap is typically 0.6 to 1.1 eV too narrow, and can close."], "caution": "Some of these results are doubtful; see the notes after them.", "values": {"host_band_gap_eV": 1.16, "stable_charges": [1, 0], "transition_levels": [{"charges": "+1/0", "above_valence_band_eV": 1.14, "below_conduction_band_eV": 0.02, "kind": "shallow donor"}], "formation_energy_with_fermi_level_at_valence_band_top_eV": {"+1": -0.06, "0": 1.08}, "formation_energy_with_fermi_level_in_mid_gap_eV": 0.52, "growth_for_these_energies": {"favours_the_defect": "most", "chemical_potentials_from_elements_at_0_K_eV": {"Mg": -2.74, "Cu": -0.22}, "in_equilibrium_with": ["the phases into which the crystal would decompose, in its place", "solid SnS from the Materials Project", "solid ZnS from the Materials Project", "solid MgS from the Materials Project"]}}, "structure": {"cell": {"a": 5.404, "c": 10.855}, "sites": [["Cu", "4d", 0, 0.5, 0.25], ["Zn", "2a", 0, 0, 0], ["Sn", "2b", 0, 0, 0.5], ["S", "8i", 0.2424, 0.2424, 0.1328]], "relaxed_in": "r²SCAN", "starting_structure": "a calculated one from the Materials Project"}, "ground_state": {"method": "r²SCAN", "program": "our DFT code", "energy_above_hull_meV_per_atom": 5, "magnetic_order": "none"}, "notes_on_the_results": {"notes": ["Aligned by the mean electrostatic potential, HSE06's valence-band top lies 0.68 eV below r²SCAN's, and its conduction-band bottom 0.12 eV above r²SCAN's, whose gap is 0.35 eV with the supercell's settings. These values leave out spin–orbit coupling, which hardly changes the ground state's gap. Unless it is said below, a deep level stays put while those edges move, so its depth changes by that edge's shift.", "The level (+1/0) is shallow: no deeper state of its electron was found by a search that began in PBEsol, and a hydrogen-like model with a calculated band mass of 0.15 free-electron masses binds it by roughly 0.016 eV.", "At a charge of +1, it has 4 S at 2.40 Å, where Cu had 4 S at 2.30 Å.", "These energies put the crystal 5 meV per atom above its competing phases of other formulas, which is within the functional's error, so it is taken as level with them, which narrows the chemical potentials' range or fixes them.", "At a charge of −1 the extra electrons spread widely from each of the search's usual starting structures that settled in PBEsol, whose conduction band lies too low. So four distorted starting structures were relaxed again at a k-point where that band lies 0.22 eV higher. None gave a settled structure with those electrons localised in the gap. A DX centre isn't ruled out.", "With the Fermi level at the valence-band top, the formation energy is 3.35 eV at a charge of −1. By these runs that charge is never stable, and in a larger cell the defect may not keep it.", "With the Fermi level less than 0.06 eV above the valence-band top its energy is below zero, so it would form until it had pushed the Fermi level back.", "Another form of this crystal is 3 meV per atom lower, so this one may be unstable to a distortion that this supercell can't hold."]}, "run_times": {"this_property": ["Our DFT code, HSE06 single point with band energies (8 atoms, 5×5×5 k-mesh, bands at 1 k-point): 46 s on 16 vCPUs (AMD EPYC).", "Our DFT code, r²SCAN single point with band energies (8 atoms, 147 k-points, bands at 4 k-points): 7 s on 4 vCPUs (AMD EPYC).", "Our DFT code, r²SCAN DFPT permittivity and Born charges with their ground state (8 atoms, 75 k-points): 5.6 min on 4 vCPUs (AMD EPYC).", "Our DFT code, r²SCAN DFPT Γ-point phonons with their ground state (8 atoms, 75 k-points): 5.6 min on 16 vCPUs (AMD EPYC).", "pydefect, finite-size charge corrections, 14 runs: 2 to 3 s each on 4 vCPUs (AMD EPYC), summing to 34 s.", "Its runs, timed or not, include those on the perfect crystal, and any on an element, but not those behind its hull of competing phases."]}}